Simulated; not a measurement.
{"material": "amorphous La₀.₆Al₀.₄O₀.₉₁N₀.₃₉ on 4H-SiC", "family": "amorphous insulators on GaN and silicon carbide", "design": {"channel": "4H-SiC", "host": "La", "guest": "Al", "share": 0.4, "nitrogen": 0.3}, "what": "one periodic stack of amorphous La₀.₆Al₀.₄O₀.₉₁N₀.₃₉ and 4H-SiC(0001), with two interfaces", "formula": "Al18La27C120H24N21O48Si120", "method": "Quenched from the melt with the learned potential PET-MAD, and partly relaxed in r²SCAN with the channel's inner planes held. The barriers use this stack's line-up, HSE06 edges for the channel, and dielectric-dependent PBE0 edges for the vibrating glass. The channel is two mirrored halves, whose backs are capped with hydrogen and face each other across a gap.", "check_against_measurements": {"summary": "Barriers for holes were compared with 18 photoemission values from three groups, mostly of simple oxides on GaN. A change of insulator within one group's values was 0.63 eV off, against 1.03 eV for predicting no change, but among the metal oxides alone it was hardly better than predicting no change. Barriers for electrons failed the same check (1.6 eV off, no better than no change), and oxynitrides, the interface's own dipole and the other properties are unchecked.", "properties": {"barrier for holes": {"bar": "missed, with an error in a change of 0.63 eV, where 0.5 was allowed and predicting no change gives 1.03", "least_change_taken_as_resolved": "0.65 eV"}}, "failed": {"barrier for electrons": "an error in a change of 1.63 eV, against a bar of 0.50 and 1.60 for predicting no change"}}, "known_limit": "Against 12 measured cases on GaN and SiC, ten of this method's conduction edges were within about 0.8 eV, as often high as low. MgO's was about 3 eV too low, and that of an oxide of Al and Ti 1.5 eV too high. So a change in the barrier for electrons between insulators was no better than predicting none.", "caveats": ["By our own rule, a cell is partly crystallised if its cations' strongest Bragg peak is over half a perfect crystal's. Glassy ones have 0.15 to 0.4 of it, and some lie between.", "The hybrid's gaps of these glasses can miss those of real films by about 2 eV either way. Silica's is 9.9 eV against a measured 8.9 (Afanas'ev and Stesmans, 2000), and MgO's barriers on GaN are 2.3 eV for holes and 0.1 for electrons, against a measured 1.2 and 2.8 (Supardan and colleagues, 2019)."], "quench_ps": 13.8, "partly_crystallised": false, "strongest_bragg_peak_of_the_cations": 0.185, "barriers_ev": {"electrons": 0.919, "holes": -0.2}, "r2scan_gap_at_one_k_point_ev": 0.323, "largest_force_left_ev_angstrom": 0.143, "structure_from_learned_potential": {"lattice_angstrom": [[9.228, 5.328, 0.0], [-9.228, 5.328, 0.0], [0.0, 0.0, 47.276]], "sites_fractional": [["Si", 0.9953, 0.5013, 0.5812], ["Si", 0.1646, 0.8374, 0.5828], ["Si", 0.9982, 0.0017, 0.5773], ["Si", 0.1621, 0.336, 0.5797], ["Si", 0.3274, 0.6679, 0.5789], ["Si", 0.3291, 0.1733, 0.5815], ["Si", 0.4934, 0.5067, 0.5804], ["Si", 0.6671, 0.8353, 0.5784], ["Si", 0.5002, 0.0071, 0.5686], ["Si", 0.6641, 0.3358, 0.581], ["Si", 0.8285, 0.6721, 0.5848], ["Si", 0.8279, 0.1606, 0.5801], ["C", 0.1623, 0.6692, 0.5668], ["C", 0.3317, 0.0064, 0.567], ["C", 0.1662, 0.171, 0.5656], ["C", 0.3275, 0.5022, 0.5658], ["C", 0.4985, 0.8366, 0.566], ["C", 0.4971, 0.3371, 0.5678], ["C", 0.663, 0.6674, 0.5666], ["C", 0.8306, 0.9999, 0.5649], ["C", 0.6689, 0.1729, 0.5654], ["C", 0.8293, 0.5033, 0.5681], ["C", 0.9975, 0.8333, 0.5672], ["C", 0.9939, 0.3321, 0.5671], ["Si", 0.1648, 0.6665, 0.527], ["Si", 0.3315, 0.001, 0.526], ["Si", 0.1673, 0.168, 0.5263], ["Si", 0.3319, 0.4998, 0.5263], ["Si", 0.5, 0.8326, 0.5254], ["Si", 0.4995, 0.3344, 0.5273], ["Si", 0.667, 0.6669, 0.5269], ["Si", 0.8329, 0.9995, 0.5257], ["Si", 0.6685, 0.1692, 0.5253], ["Si", 0.8327, 0.5016, 0.5277], ["Si", 0.9989, 0.8316, 0.5273], ["Si", 0.9991, 0.3332, 0.527], ["C", 0.1667, 0.5, 0.5132], ["C", 0.3333, 0.8333, 0.5132], ["C", 0.1667, 1.0, 0.5132], ["C", 0.3333, 0.3333, 0.5132], ["C", 0.5, 0.6667, 0.5132], ["C", 0.5, 0.1667, 0.5132], ["C", 0.6667, 0.5, 0.5132], ["C", 0.8333, 0.8333, 0.5132], ["C", 0.6667, 1.0, 0.5132], ["C", 0.8333, 0.3333, 0.5132], ["C", 0.0, 0.6667, 0.5132], ["C", 0.0, 0.1667, 0.5132], ["Si", 0.1667, 0.5, 0.4731], ["Si", 0.3333, 0.8333, 0.4731], ["Si", 0.1667, 1.0, 0.4731], ["Si", 0.3333, 0.3333, 0.4731], ["Si", 0.5, 0.6667, 0.4731], ["Si", 0.5, 0.1667, 0.4731], ["Si", 0.6667, 0.5, 0.4731], ["Si", 0.8333, 0.8333, 0.4731], ["Si", 0.6667, 1.0, 0.4731], ["Si", 0.8333, 0.3333, 0.4731], ["Si", 0.0, 0.6667, 0.4731], ["Si", 0.0, 0.1667, 0.4731], ["C", 0.1667, 0.6667, 0.4598], ["C", 0.3333, 0.0, 0.4598], ["C", 0.1667, 0.1667, 0.4598], ["C", 0.3333, 0.5, 0.4598], ["C", 0.5, 0.8333, 0.4598], ["C", 0.5, 0.3333, 0.4598], ["C", 0.6667, 0.6667, 0.4598], ["C", 0.8333, 0.0, 0.4598], ["C", 0.6667, 0.1667, 0.4598], ["C", 0.8333, 0.5, 0.4598], ["C", 0.0, 0.8333, 0.4598], ["C", 0.0, 0.3333, 0.4598], ["Si", 0.1667, 0.6667, 0.4199], ["Si", 0.3333, 0.0, 0.4199], ["Si", 0.1667, 0.1667, 0.4199], ["Si", 0.3333, 0.5, 0.4199], ["Si", 0.5, 0.8333, 0.4199], ["Si", 0.5, 0.3333, 0.4199], ["Si", 0.6667, 0.6667, 0.4199], ["Si", 0.8333, 0.0, 0.4199], ["Si", 0.6667, 0.1667, 0.4199], ["Si", 0.8333, 0.5, 0.4199], ["Si", 0.0, 0.8333, 0.4199], ["Si", 0.0, 0.3333, 0.4199], ["C", 1.0, 0.5, 0.4067], ["C", 0.1667, 0.8333, 0.4067], ["C", 0.0, 0.0, 0.4067], ["C", 0.1667, 0.3333, 0.4067], ["C", 0.3333, 0.6667, 0.4067], ["C", 0.3333, 0.1667, 0.4067], ["C", 0.5, 0.5, 0.4067], ["C", 0.6667, 0.8333, 0.4067], ["C", 0.5, 1.0, 0.4067], ["C", 0.6667, 0.3333, 0.4067], ["C", 0.8333, 0.6667, 0.4067], ["C", 0.8333, 0.1667, 0.4067], ["Si", 1.0, 0.5, 0.3666], ["Si", 0.1667, 0.8333, 0.3666], ["Si", 0.0, 0.0, 0.3666], ["Si", 0.1667, 0.3333, 0.3666], ["Si", 0.3333, 0.6667, 0.3666], ["Si", 0.3333, 0.1667, 0.3666], ["Si", 0.5, 0.5, 0.3666], ["Si", 0.6667, 0.8333, 0.3666], ["Si", 0.5, 1.0, 0.3666], ["Si", 0.6667, 0.3333, 0.3666], ["Si", 0.8333, 0.6667, 0.3666], ["Si", 0.8333, 0.1667, 0.3666], ["C", 0.1667, 0.6667, 0.3533], ["C", 0.3333, 0.0, 0.3533], ["C", 0.1667, 0.1667, 0.3533], ["C", 0.3333, 0.5, 0.3533], ["C", 0.5, 0.8333, 0.3533], ["C", 0.5, 0.3333, 0.3533], ["C", 0.6667, 0.6667, 0.3533], ["C", 0.8333, 0.0, 0.3533], ["C", 0.6667, 0.1667, 0.3533], ["C", 0.8333, 0.5, 0.3533], ["C", 0.0, 0.8333, 0.3533], ["C", 0.0, 0.3333, 0.3533], ["H", 0.1667, 0.6667, 0.3307], ["H", 0.3333, 0.0, 0.3307], ["H", 0.1667, 0.1667, 0.3307], ["H", 0.3333, 0.5, 0.3307], ["H", 0.5, 0.8333, 0.3307], ["H", 0.5, 0.3333, 0.3307], ["H", 0.6667, 0.6667, 0.3307], ["H", 0.8333, 0.0, 0.3307], ["H", 0.6667, 0.1667, 0.3307], ["H", 0.8333, 0.5, 0.3307], ["H", 0.0, 0.8333, 0.3307], ["H", 0.0, 0.3333, 0.3307], ["Si", 0.0009, 0.5001, 0.002], ["Si", 0.1797, 0.8397, 0.998], ["Si", 0.9997, 0.0013, 0.0131], ["Si", 0.1694, 0.3381, 0.0008], ["Si", 0.334, 0.6675, 0.9969], ["Si", 0.3426, 0.1696, 0.9997], ["Si", 0.5034, 0.5008, 0.9958], ["Si", 0.6667, 0.8308, 0.9973], ["Si", 0.5058, 0.0015, 0.0001], ["Si", 0.6709, 0.3365, 0.9992], ["Si", 0.8397, 0.6695, 0.9972], ["Si", 0.8378, 0.1688, 0.9987], ["C", 0.1693, 0.669, 0.0125], ["C", 0.3404, 0.0036, 0.0136], ["C", 0.172, 0.1697, 0.0126], ["C", 0.3371, 0.5027, 0.0119], ["C", 0.502, 0.8326, 0.0119], ["C", 0.5037, 0.3363, 0.0128], ["C", 0.6709, 0.668, 0.0114], ["C", 0.8306, 0.0001, 0.0129], ["C", 0.6726, 0.169, 0.0127], ["C", 0.8353, 0.5029, 0.0129], ["C", 0.0067, 0.8358, 0.0133], ["C", 0.0014, 0.3326, 0.0142], ["Si", 0.1681, 0.6676, 0.0528], ["Si", 0.335, 0.0005, 0.0532], ["Si", 0.1693, 0.1684, 0.0542], ["Si", 0.3347, 0.5016, 0.0523], ["Si", 0.4998, 0.8322, 0.0524], ["Si", 0.5011, 0.3343, 0.0527], ["Si", 0.6666, 0.6661, 0.0519], ["Si", 0.8309, 0.9995, 0.054], ["Si", 0.6678, 0.1674, 0.0529], ["Si", 0.8326, 0.5004, 0.053], ["Si", 0.0009, 0.8321, 0.0539], ["Si", 0.9999, 0.3335, 0.0537], ["C", 0.1667, 0.5, 0.0665], ["C", 0.3333, 0.8333, 0.0665], ["C", 0.1667, 1.0, 0.0665], ["C", 0.3333, 0.3333, 0.0665], ["C", 0.5, 0.6667, 0.0665], ["C", 0.5, 0.1667, 0.0665], ["C", 0.6667, 0.5, 0.0665], ["C", 0.8333, 0.8333, 0.0665], ["C", 0.6667, 1.0, 0.0665], ["C", 0.8333, 0.3333, 0.0665], ["C", 0.0, 0.6667, 0.0665], ["C", 0.0, 0.1667, 0.0665], ["Si", 0.1667, 0.5, 0.1065], ["Si", 0.3333, 0.8333, 0.1065], ["Si", 0.1667, 1.0, 0.1065], ["Si", 0.3333, 0.3333, 0.1065], ["Si", 0.5, 0.6667, 0.1065], ["Si", 0.5, 0.1667, 0.1065], ["Si", 0.6667, 0.5, 0.1065], ["Si", 0.8333, 0.8333, 0.1065], ["Si", 0.6667, 1.0, 0.1065], ["Si", 0.8333, 0.3333, 0.1065], ["Si", 0.0, 0.6667, 0.1065], ["Si", 0.0, 0.1667, 0.1065], ["C", 0.1667, 0.6667, 0.1199], ["C", 0.3333, 0.0, 0.1199], ["C", 0.1667, 0.1667, 0.1199], ["C", 0.3333, 0.5, 0.1199], ["C", 0.5, 0.8333, 0.1199], ["C", 0.5, 0.3333, 0.1199], ["C", 0.6667, 0.6667, 0.1199], ["C", 0.8333, 0.0, 0.1199], ["C", 0.6667, 0.1667, 0.1199], ["C", 0.8333, 0.5, 0.1199], ["C", 0.0, 0.8333, 0.1199], ["C", 0.0, 0.3333, 0.1199], ["Si", 0.1667, 0.6667, 0.1598], ["Si", 0.3333, 0.0, 0.1598], ["Si", 0.1667, 0.1667, 0.1598], ["Si", 0.3333, 0.5, 0.1598], ["Si", 0.5, 0.8333, 0.1598], ["Si", 0.5, 0.3333, 0.1598], ["Si", 0.6667, 0.6667, 0.1598], ["Si", 0.8333, 0.0, 0.1598], ["Si", 0.6667, 0.1667, 0.1598], ["Si", 0.8333, 0.5, 0.1598], ["Si", 0.0, 0.8333, 0.1598], ["Si", 0.0, 0.3333, 0.1598], ["C", 1.0, 0.5, 0.173], ["C", 0.1667, 0.8333, 0.173], ["C", 0.0, 0.0, 0.173], ["C", 0.1667, 0.3333, 0.173], ["C", 0.3333, 0.6667, 0.173], ["C", 0.3333, 0.1667, 0.173], ["C", 0.5, 0.5, 0.173], ["C", 0.6667, 0.8333, 0.173], ["C", 0.5, 1.0, 0.173], ["C", 0.6667, 0.3333, 0.173], ["C", 0.8333, 0.6667, 0.173], ["C", 0.8333, 0.1667, 0.173], ["Si", 1.0, 0.5, 0.213], ["Si", 0.1667, 0.8333, 0.213], ["Si", 0.0, 0.0, 0.213], ["Si", 0.1667, 0.3333, 0.213], ["Si", 0.3333, 0.6667, 0.213], ["Si", 0.3333, 0.1667, 0.213], ["Si", 0.5, 0.5, 0.213], ["Si", 0.6667, 0.8333, 0.213], ["Si", 0.5, 1.0, 0.213], ["Si", 0.6667, 0.3333, 0.213], ["Si", 0.8333, 0.6667, 0.213], ["Si", 0.8333, 0.1667, 0.213], ["C", 0.1667, 0.6667, 0.2264], ["C", 0.3333, 0.0, 0.2264], ["C", 0.1667, 0.1667, 0.2264], ["C", 0.3333, 0.5, 0.2264], ["C", 0.5, 0.8333, 0.2264], ["C", 0.5, 0.3333, 0.2264], ["C", 0.6667, 0.6667, 0.2264], ["C", 0.8333, 0.0, 0.2264], ["C", 0.6667, 0.1667, 0.2264], ["C", 0.8333, 0.5, 0.2264], ["C", 0.0, 0.8333, 0.2264], ["C", 0.0, 0.3333, 0.2264], ["H", 0.1667, 0.6667, 0.249], ["H", 0.3333, 0.0, 0.249], ["H", 0.1667, 0.1667, 0.249], ["H", 0.3333, 0.5, 0.249], ["H", 0.5, 0.8333, 0.249], ["H", 0.5, 0.3333, 0.249], ["H", 0.6667, 0.6667, 0.249], ["H", 0.8333, 0.0, 0.249], ["H", 0.6667, 0.1667, 0.249], ["H", 0.8333, 0.5, 0.249], ["H", 0.0, 0.8333, 0.249], ["H", 0.0, 0.3333, 0.249], ["La", 0.0484, 0.9652, 0.955], ["La", 0.2499, 0.2225, 0.8366], ["O", 0.6552, 0.3133, 0.6152], ["O", 0.8127, 0.4908, 0.6693], ["La", 0.3179, 0.3865, 0.9271], ["O", 0.479, 0.5153, 0.6141], ["O", 0.8133, 0.0936, 0.6799], ["O", 0.0692, 0.4311, 0.6708], ["Al", 0.5111, 0.17, 0.9514], ["La", 0.0306, 0.6844, 0.6495], ["La", 0.9204, 0.7946, 0.8641], ["O", 0.7628, 0.8203, 0.8319], ["La", 0.5511, 0.6564, 0.8611], ["Al", 0.2639, 0.4683, 0.7467], ["Al", 0.576, 0.737, 0.72], ["N", 0.0983, 0.7724, 0.8406], ["N", 0.6581, 0.7202, 0.7539], ["O", 0.0199, 0.0843, 0.8597], ["La", 0.301, 0.5498, 0.6545], ["O", 0.2474, 0.8384, 0.764], ["O", 0.7165, 0.7605, 0.6938], ["O", 0.6744, 0.8434, 0.9628], ["N", 0.0731, 0.4391, 0.7489], ["O", 0.1278, 0.132, 0.919], ["Al", 0.5403, 0.1378, 0.8262], ["O", 0.7013, 0.879, 0.8977], ["N", 0.5575, 0.376, 0.6992], ["N", 0.3763, 0.7485, 0.8289], ["La", 0.6889, 0.6638, 0.9318], ["N", 0.1835, 0.858, 0.9621], ["La", 0.9189, 0.1084, 0.9019], ["O", 0.5427, 0.3821, 0.7679], ["Al", 0.7561, 0.7918, 0.7922], ["La", 0.8152, 0.9021, 0.6483], ["O", 0.5626, 0.1094, 0.6725], ["N", 0.7528, 0.2939, 0.7203], ["N", 0.1911, 0.8567, 0.6176], ["N", 0.5009, 0.4963, 0.9602], ["N", 0.0326, 0.3698, 0.9119], ["Al", 0.8976, 0.4393, 0.7444], ["O", 0.5659, 0.3164, 0.8242], ["La", 0.3705, 0.1381, 0.7627], ["Al", 0.2916, 0.8412, 0.8485], ["Al", 0.2883, 0.5575, 0.8143], ["N", 0.3876, 0.5784, 0.7141], ["N", 0.9587, 0.0662, 0.7389], ["O", 0.5779, 0.8622, 0.6565], ["La", 0.2751, 0.7801, 0.7163], ["O", 0.2876, 0.811, 0.8879], ["O", 0.3433, 0.6854, 0.6127], ["La", 0.055, 0.2371, 0.7006], ["La", 0.8134, 0.0642, 0.8312], ["N", 0.3918, 0.6053, 0.8999], ["O", 0.9436, 0.8781, 0.7826], ["Al", 0.4076, 0.4127, 0.7058], ["O", 0.3094, 0.1744, 0.6164], ["O", 0.0996, 0.8454, 0.6944], ["O", 0.5067, 0.146, 0.9151], ["Al", 0.9983, 0.3785, 0.7879], ["La", 0.9019, 0.8246, 0.7269], ["Al", 0.0035, 0.3393, 0.95], ["La", 0.4593, 0.8283, 0.7814], ["O", 0.0003, 0.0223, 0.611], ["N", 0.5542, 0.9052, 0.7207], ["O", 0.3832, 0.2719, 0.8796], ["N", 0.9629, 0.1947, 0.7945], ["O", 0.5295, 0.0795, 0.791], ["N", 0.0742, 0.0888, 0.6641], ["La", 0.4805, 0.8302, 0.9268], ["La", 0.0479, 0.7053, 0.7949], ["O", 0.0202, 0.8442, 0.9108], ["O", 0.2754, 0.3098, 0.7327], ["N", 0.8183, 0.6803, 0.6204], ["N", 0.8463, 0.426, 0.7828], ["O", 0.6625, 0.3229, 0.9647], ["La", 0.6006, 0.4568, 0.6461], ["La", 0.2601, 0.0539, 0.674], ["O", 0.9932, 0.4797, 0.9673], ["O", 0.9948, 0.4969, 0.6153], ["O", 0.3285, 0.3576, 0.6711], ["O", 0.6841, 0.1695, 0.8489], ["Al", 0.1437, 0.1695, 0.6298], ["N", 0.8724, 0.6916, 0.9619], ["La", 0.1825, 0.5452, 0.8757], ["O", 0.1054, 0.5094, 0.8131], ["Al", 0.678, 0.4216, 0.7949], ["O", 0.3894, 0.0691, 0.7169], ["O", 0.1974, 0.1313, 0.7903], ["O", 0.8009, 0.1302, 0.6136], ["Al", 0.7546, 0.4626, 0.705], ["O", 0.1605, 0.3294, 0.6145], ["Al", 0.5653, 0.2039, 0.705], ["La", 0.0531, 0.6639, 0.9344], ["O", 0.3034, 0.4579, 0.8429], ["O", 0.5091, 0.0141, 0.9653], ["Al", 0.5428, 0.5487, 0.7725], ["O", 0.7008, 0.9316, 0.7903], ["N", 0.3667, 0.5409, 0.7808], ["O", 0.1512, 0.3291, 0.9661], ["O", 0.6889, 0.5964, 0.8], ["Al", 0.0232, 0.0786, 0.776], ["La", 0.6285, 0.3354, 0.8782], ["La", 0.8422, 0.2951, 0.6501], ["O", 0.2879, 0.7781, 0.6671], ["Al", 0.6243, 0.9839, 0.6859], ["O", 0.8595, 0.1737, 0.9636], ["La", 0.7665, 0.1009, 0.751], ["La", 0.4347, 0.9226, 0.6313], ["N", 0.7079, 0.5787, 0.8823], ["La", 0.2741, 0.0333, 0.8967], ["O", 0.3476, 0.1672, 0.9643], ["O", 0.3281, 0.6722, 0.9625], ["O", 0.8917, 0.5879, 0.7279], ["O", 0.376, 0.0368, 0.846]]}, "structure_after_r2scan": {"lattice_angstrom": [[9.228, 5.328, 0.0], [-9.228, 5.328, 0.0], [0.0, 0.0, 47.276]], "sites_fractional": [["Si", 0.9956, 0.4971, 0.5815], ["Si", 0.1658, 0.8339, 0.5834], ["Si", 0.0007, 0.9994, 0.5781], ["Si", 0.1622, 0.3317, 0.5803], ["Si", 0.3262, 0.6623, 0.5792], ["Si", 0.3306, 0.1708, 0.5815], ["Si", 0.4925, 0.5013, 0.5812], ["Si", 0.6672, 0.8321, 0.5718], ["Si", 0.5008, 0.0067, 0.5693], ["Si", 0.6649, 0.3346, 0.5816], ["Si", 0.8328, 0.6701, 0.5856], ["Si", 0.8268, 0.159, 0.5804], ["C", 0.1626, 0.6659, 0.567], ["C", 0.332, 0.0029, 0.5671], ["C", 0.1665, 0.168, 0.5657], ["C", 0.3282, 0.4985, 0.5662], ["C", 0.4986, 0.8345, 0.5659], ["C", 0.4982, 0.3352, 0.5679], ["C", 0.6636, 0.6642, 0.5672], ["C", 0.8322, 0.9985, 0.5651], ["C", 0.6686, 0.1711, 0.5655], ["C", 0.8307, 0.5015, 0.5683], ["C", 0.9989, 0.8318, 0.5676], ["C", 0.9944, 0.3288, 0.5674], ["Si", 0.1641, 0.6654, 0.5274], ["Si", 0.3318, 0.0008, 0.526], ["Si", 0.1676, 0.1676, 0.5265], ["Si", 0.331, 0.4984, 0.5267], ["Si", 0.4991, 0.8323, 0.5246], ["Si", 0.4994, 0.334, 0.5275], ["Si", 0.6672, 0.6653, 0.5265], ["Si", 0.8343, 0.0002, 0.5253], ["Si", 0.6684, 0.1695, 0.5254], ["Si", 0.8332, 0.5014, 0.5281], ["Si", 0.9996, 0.8312, 0.5277], ["Si", 0.9991, 0.3328, 0.5273], ["C", 0.1667, 0.5, 0.5132], ["C", 0.3333, 0.8333, 0.5132], ["C", 0.1667, 1.0, 0.5132], ["C", 0.3333, 0.3333, 0.5132], ["C", 0.5, 0.6667, 0.5132], ["C", 0.5, 0.1667, 0.5132], ["C", 0.6667, 0.5, 0.5132], ["C", 0.8333, 0.8333, 0.5132], ["C", 0.6667, 1.0, 0.5132], ["C", 0.8333, 0.3333, 0.5132], ["C", 0.0, 0.6667, 0.5132], ["C", 0.0, 0.1667, 0.5132], ["Si", 0.1667, 0.5, 0.4731], ["Si", 0.3333, 0.8333, 0.4731], ["Si", 0.1667, 1.0, 0.4731], ["Si", 0.3333, 0.3333, 0.4731], ["Si", 0.5, 0.6667, 0.4731], ["Si", 0.5, 0.1667, 0.4731], ["Si", 0.6667, 0.5, 0.4731], ["Si", 0.8333, 0.8333, 0.4731], ["Si", 0.6667, 1.0, 0.4731], ["Si", 0.8333, 0.3333, 0.4731], ["Si", 0.0, 0.6667, 0.4731], ["Si", 0.0, 0.1667, 0.4731], ["C", 0.1667, 0.6667, 0.4598], ["C", 0.3333, 0.0, 0.4598], ["C", 0.1667, 0.1667, 0.4598], ["C", 0.3333, 0.5, 0.4598], ["C", 0.5, 0.8333, 0.4598], ["C", 0.5, 0.3333, 0.4598], ["C", 0.6667, 0.6667, 0.4598], ["C", 0.8333, 0.0, 0.4598], ["C", 0.6667, 0.1667, 0.4598], ["C", 0.8333, 0.5, 0.4598], ["C", 0.0, 0.8333, 0.4598], ["C", 0.0, 0.3333, 0.4598], ["Si", 0.1667, 0.6667, 0.4199], ["Si", 0.3333, 0.0, 0.4199], ["Si", 0.1667, 0.1667, 0.4199], ["Si", 0.3333, 0.5, 0.4199], ["Si", 0.5, 0.8333, 0.4199], ["Si", 0.5, 0.3333, 0.4199], ["Si", 0.6667, 0.6667, 0.4199], ["Si", 0.8333, 0.0, 0.4199], ["Si", 0.6667, 0.1667, 0.4199], ["Si", 0.8333, 0.5, 0.4199], ["Si", 0.0, 0.8333, 0.4199], ["Si", 0.0, 0.3333, 0.4199], ["C", 1.0, 0.5, 0.4067], ["C", 0.1667, 0.8333, 0.4067], ["C", 0.0, 0.0, 0.4067], ["C", 0.1667, 0.3333, 0.4067], ["C", 0.3333, 0.6667, 0.4067], ["C", 0.3333, 0.1667, 0.4067], ["C", 0.5, 0.5, 0.4067], ["C", 0.6667, 0.8333, 0.4067], ["C", 0.5, 1.0, 0.4067], ["C", 0.6667, 0.3333, 0.4067], ["C", 0.8333, 0.6667, 0.4067], ["C", 0.8333, 0.1667, 0.4067], ["Si", 1.0, 0.5, 0.3666], ["Si", 0.1667, 0.8333, 0.3666], ["Si", 0.0, 0.0, 0.3666], ["Si", 0.1667, 0.3333, 0.3666], ["Si", 0.3333, 0.6667, 0.3666], ["Si", 0.3333, 0.1667, 0.3666], ["Si", 0.5, 0.5, 0.3666], ["Si", 0.6667, 0.8333, 0.3666], ["Si", 0.5, 1.0, 0.3666], ["Si", 0.6667, 0.3333, 0.3666], ["Si", 0.8333, 0.6667, 0.3666], ["Si", 0.8333, 0.1667, 0.3666], ["C", 0.1667, 0.6667, 0.3533], ["C", 0.3333, 0.0, 0.3533], ["C", 0.1667, 0.1667, 0.3533], ["C", 0.3333, 0.5, 0.3533], ["C", 0.5, 0.8333, 0.3533], ["C", 0.5, 0.3333, 0.3533], ["C", 0.6667, 0.6667, 0.3533], ["C", 0.8333, 0.0, 0.3533], ["C", 0.6667, 0.1667, 0.3533], ["C", 0.8333, 0.5, 0.3533], ["C", 0.0, 0.8333, 0.3533], ["C", 0.0, 0.3333, 0.3533], ["H", 0.1667, 0.6667, 0.3307], ["H", 0.3333, 0.0, 0.3307], ["H", 0.1667, 0.1667, 0.3307], ["H", 0.3333, 0.5, 0.3307], ["H", 0.5, 0.8333, 0.3307], ["H", 0.5, 0.3333, 0.3307], ["H", 0.6667, 0.6667, 0.3307], ["H", 0.8333, 0.0, 0.3307], ["H", 0.6667, 0.1667, 0.3307], ["H", 0.8333, 0.5, 0.3307], ["H", 0.0, 0.8333, 0.3307], ["H", 0.0, 0.3333, 0.3307], ["Si", 0.9984, 0.4968, 0.0017], ["Si", 0.176, 0.8383, 0.9985], ["Si", 0.9991, 0.0, 0.0121], ["Si", 0.1668, 0.3361, 0.0007], ["Si", 0.3313, 0.6659, 0.9973], ["Si", 0.3404, 0.1675, 1.0], ["Si", 0.5003, 0.4982, 0.9961], ["Si", 0.6657, 0.8284, 0.9977], ["Si", 0.5036, 0.9989, 0.0002], ["Si", 0.6672, 0.3324, 0.9993], ["Si", 0.8364, 0.6651, 0.9978], ["Si", 0.8356, 0.1668, 0.9993], ["C", 0.1663, 0.6667, 0.0126], ["C", 0.3383, 0.0014, 0.0138], ["C", 0.1705, 0.1683, 0.0129], ["C", 0.3345, 0.5008, 0.0121], ["C", 0.5007, 0.8308, 0.0121], ["C", 0.5017, 0.3344, 0.0131], ["C", 0.6686, 0.6653, 0.0118], ["C", 0.8303, 0.9983, 0.0133], ["C", 0.6702, 0.1662, 0.0131], ["C", 0.8329, 0.4987, 0.0131], ["C", 0.0037, 0.8341, 0.0137], ["C", 0.9999, 0.331, 0.0144], ["Si", 0.1674, 0.6671, 0.0526], ["Si", 0.3348, 0.0001, 0.0531], ["Si", 0.1695, 0.1686, 0.0542], ["Si", 0.334, 0.5013, 0.0522], ["Si", 0.4995, 0.8317, 0.0523], ["Si", 0.501, 0.3339, 0.0526], ["Si", 0.6659, 0.6654, 0.0519], ["Si", 0.8304, 0.999, 0.0541], ["Si", 0.6675, 0.1672, 0.0528], ["Si", 0.8319, 0.4994, 0.0528], ["Si", 0.0003, 0.8315, 0.0539], ["Si", 0.9997, 0.3335, 0.0536], ["C", 0.1667, 0.5, 0.0665], ["C", 0.3333, 0.8333, 0.0665], ["C", 0.1667, 1.0, 0.0665], ["C", 0.3333, 0.3333, 0.0665], ["C", 0.5, 0.6667, 0.0665], ["C", 0.5, 0.1667, 0.0665], ["C", 0.6667, 0.5, 0.0665], ["C", 0.8333, 0.8333, 0.0665], ["C", 0.6667, 1.0, 0.0665], ["C", 0.8333, 0.3333, 0.0665], ["C", 0.0, 0.6667, 0.0665], ["C", 0.0, 0.1667, 0.0665], ["Si", 0.1667, 0.5, 0.1065], ["Si", 0.3333, 0.8333, 0.1065], ["Si", 0.1667, 1.0, 0.1065], ["Si", 0.3333, 0.3333, 0.1065], ["Si", 0.5, 0.6667, 0.1065], ["Si", 0.5, 0.1667, 0.1065], ["Si", 0.6667, 0.5, 0.1065], ["Si", 0.8333, 0.8333, 0.1065], ["Si", 0.6667, 1.0, 0.1065], ["Si", 0.8333, 0.3333, 0.1065], ["Si", 0.0, 0.6667, 0.1065], ["Si", 0.0, 0.1667, 0.1065], ["C", 0.1667, 0.6667, 0.1199], ["C", 0.3333, 0.0, 0.1199], ["C", 0.1667, 0.1667, 0.1199], ["C", 0.3333, 0.5, 0.1199], ["C", 0.5, 0.8333, 0.1199], ["C", 0.5, 0.3333, 0.1199], ["C", 0.6667, 0.6667, 0.1199], ["C", 0.8333, 0.0, 0.1199], ["C", 0.6667, 0.1667, 0.1199], ["C", 0.8333, 0.5, 0.1199], ["C", 0.0, 0.8333, 0.1199], ["C", 0.0, 0.3333, 0.1199], ["Si", 0.1667, 0.6667, 0.1598], ["Si", 0.3333, 0.0, 0.1598], ["Si", 0.1667, 0.1667, 0.1598], ["Si", 0.3333, 0.5, 0.1598], ["Si", 0.5, 0.8333, 0.1598], ["Si", 0.5, 0.3333, 0.1598], ["Si", 0.6667, 0.6667, 0.1598], ["Si", 0.8333, 0.0, 0.1598], ["Si", 0.6667, 0.1667, 0.1598], ["Si", 0.8333, 0.5, 0.1598], ["Si", 0.0, 0.8333, 0.1598], ["Si", 0.0, 0.3333, 0.1598], ["C", 1.0, 0.5, 0.173], ["C", 0.1667, 0.8333, 0.173], ["C", 0.0, 0.0, 0.173], ["C", 0.1667, 0.3333, 0.173], ["C", 0.3333, 0.6667, 0.173], ["C", 0.3333, 0.1667, 0.173], ["C", 0.5, 0.5, 0.173], ["C", 0.6667, 0.8333, 0.173], ["C", 0.5, 1.0, 0.173], ["C", 0.6667, 0.3333, 0.173], ["C", 0.8333, 0.6667, 0.173], ["C", 0.8333, 0.1667, 0.173], ["Si", 1.0, 0.5, 0.213], ["Si", 0.1667, 0.8333, 0.213], ["Si", 0.0, 0.0, 0.213], ["Si", 0.1667, 0.3333, 0.213], ["Si", 0.3333, 0.6667, 0.213], ["Si", 0.3333, 0.1667, 0.213], ["Si", 0.5, 0.5, 0.213], ["Si", 0.6667, 0.8333, 0.213], ["Si", 0.5, 1.0, 0.213], ["Si", 0.6667, 0.3333, 0.213], ["Si", 0.8333, 0.6667, 0.213], ["Si", 0.8333, 0.1667, 0.213], ["C", 0.1667, 0.6667, 0.2264], ["C", 0.3333, 0.0, 0.2264], ["C", 0.1667, 0.1667, 0.2264], ["C", 0.3333, 0.5, 0.2264], ["C", 0.5, 0.8333, 0.2264], ["C", 0.5, 0.3333, 0.2264], ["C", 0.6667, 0.6667, 0.2264], ["C", 0.8333, 0.0, 0.2264], ["C", 0.6667, 0.1667, 0.2264], ["C", 0.8333, 0.5, 0.2264], ["C", 0.0, 0.8333, 0.2264], ["C", 0.0, 0.3333, 0.2264], ["H", 0.1667, 0.6667, 0.249], ["H", 0.3333, 0.0, 0.249], ["H", 0.1667, 0.1667, 0.249], ["H", 0.3333, 0.5, 0.249], ["H", 0.5, 0.8333, 0.249], ["H", 0.5, 0.3333, 0.249], ["H", 0.6667, 0.6667, 0.249], ["H", 0.8333, 0.0, 0.249], ["H", 0.6667, 0.1667, 0.249], ["H", 0.8333, 0.5, 0.249], ["H", 0.0, 0.8333, 0.249], ["H", 0.0, 0.3333, 0.249], ["La", 0.0348, 0.9553, 0.9536], ["La", 0.2333, 0.2099, 0.8337], ["O", 0.6566, 0.3114, 0.6156], ["O", 0.8244, 0.4821, 0.6703], ["La", 0.3138, 0.3751, 0.9275], ["O", 0.4834, 0.5099, 0.615], ["O", 0.8223, 0.0796, 0.6816], ["O", 0.0772, 0.4203, 0.6712], ["Al", 0.5029, 0.1625, 0.9513], ["La", 0.0415, 0.6745, 0.65], ["La", 0.9119, 0.7686, 0.8634], ["O", 0.7515, 0.7916, 0.8312], ["La", 0.5435, 0.6433, 0.8633], ["Al", 0.2735, 0.4467, 0.7484], ["Al", 0.5844, 0.7178, 0.7209], ["N", 0.0945, 0.7402, 0.8426], ["N", 0.6613, 0.6936, 0.7548], ["O", 0.0148, 0.0576, 0.8595], ["La", 0.3078, 0.537, 0.6539], ["O", 0.2583, 0.8171, 0.7638], ["O", 0.7232, 0.7376, 0.6947], ["O", 0.6777, 0.8407, 0.9634], ["N", 0.0804, 0.4108, 0.7495], ["O", 0.121, 0.1227, 0.9186], ["Al", 0.5445, 0.1129, 0.8275], ["O", 0.6951, 0.8639, 0.8991], ["N", 0.5689, 0.3641, 0.6999], ["N", 0.3805, 0.7339, 0.8293], ["La", 0.6878, 0.6538, 0.9325], ["N", 0.1769, 0.857, 0.9628], ["La", 0.9103, 0.0974, 0.8999], ["O", 0.5516, 0.3554, 0.7687], ["Al", 0.762, 0.7669, 0.7919], ["La", 0.834, 0.8908, 0.6518], ["O", 0.5727, 0.0949, 0.6729], ["N", 0.7613, 0.2773, 0.7202], ["N", 0.1967, 0.8542, 0.6182], ["N", 0.4949, 0.4934, 0.9606], ["N", 0.0233, 0.3555, 0.9116], ["Al", 0.9073, 0.416, 0.7449], ["O", 0.5812, 0.2946, 0.8246], ["La", 0.3823, 0.1091, 0.7639], ["Al", 0.2928, 0.8236, 0.849], ["Al", 0.2944, 0.5424, 0.8153], ["N", 0.394, 0.5629, 0.716], ["N", 0.9686, 0.0444, 0.7393], ["O", 0.5917, 0.8525, 0.6555], ["La", 0.2837, 0.7594, 0.7165], ["O", 0.2884, 0.8029, 0.8888], ["O", 0.3489, 0.6813, 0.6126], ["La", 0.0671, 0.2275, 0.7023], ["La", 0.8098, 0.0393, 0.83], ["N", 0.3827, 0.5941, 0.9017], ["O", 0.9507, 0.8551, 0.7834], ["Al", 0.4185, 0.3997, 0.7064], ["O", 0.3127, 0.1701, 0.616], ["O", 0.104, 0.8298, 0.6945], ["O", 0.4924, 0.1364, 0.9152], ["Al", 0.01, 0.3533, 0.7883], ["La", 0.9103, 0.8017, 0.7286], ["Al", 0.9967, 0.3303, 0.9497], ["La", 0.4693, 0.8047, 0.7814], ["O", 0.9999, 0.0207, 0.6117], ["N", 0.5653, 0.8869, 0.721], ["O", 0.3741, 0.2576, 0.8773], ["N", 0.9906, 0.1778, 0.7978], ["O", 0.5418, 0.0527, 0.7927], ["N", 0.0848, 0.0808, 0.6646], ["La", 0.4755, 0.822, 0.9264], ["La", 0.0537, 0.6803, 0.796], ["O", 0.0112, 0.8306, 0.9106], ["O", 0.2865, 0.2924, 0.7328], ["N", 0.8218, 0.6773, 0.6211], ["N", 0.854, 0.392, 0.7831], ["O", 0.6547, 0.3151, 0.965], ["La", 0.6124, 0.4572, 0.6476], ["La", 0.2671, 0.0427, 0.675], ["O", 0.9911, 0.4738, 0.9672], ["O", 0.9957, 0.4881, 0.6156], ["O", 0.3449, 0.3539, 0.6713], ["O", 0.6821, 0.1374, 0.8516], ["Al", 0.15, 0.1632, 0.6301], ["N", 0.8699, 0.6846, 0.9628], ["La", 0.173, 0.5311, 0.8763], ["O", 0.1126, 0.4919, 0.8126], ["Al", 0.6899, 0.3953, 0.7948], ["O", 0.3998, 0.0535, 0.7171], ["O", 0.206, 0.1016, 0.7897], ["O", 0.7925, 0.121, 0.6134], ["Al", 0.7653, 0.4472, 0.7059], ["O", 0.1627, 0.3229, 0.615], ["Al", 0.5741, 0.1905, 0.7051], ["La", 0.06, 0.6633, 0.9351], ["O", 0.2995, 0.4453, 0.8451], ["O", 0.5052, 0.0099, 0.9655], ["Al", 0.5516, 0.5212, 0.7734], ["O", 0.7162, 0.9146, 0.7883], ["N", 0.3749, 0.5124, 0.7831], ["O", 0.1463, 0.324, 0.9662], ["O", 0.7088, 0.5734, 0.7993], ["Al", 0.0321, 0.055, 0.7764], ["La", 0.6177, 0.3182, 0.8771], ["La", 0.848, 0.2834, 0.6514], ["O", 0.2978, 0.767, 0.667], ["Al", 0.6323, 0.9679, 0.6859], ["O", 0.855, 0.1693, 0.9647], ["La", 0.7752, 0.0805, 0.7496], ["La", 0.4424, 0.9163, 0.6323], ["N", 0.7007, 0.5612, 0.8841], ["La", 0.2632, 0.0227, 0.8942], ["O", 0.3443, 0.165, 0.965], ["O", 0.3219, 0.6725, 0.9631], ["O", 0.9031, 0.5676, 0.7295], ["O", 0.375, 0.0172, 0.8455]]}, "definitions": "The barrier for holes is the channel's valence edge less the insulator's, and that for electrons is the insulator's conduction edge less the channel's. By our own rule, the glass's valence edge passes over one filled level for every 20 anions, which in oxides usually puts it 0.2 to 0.7 eV under the highest, and with nitrogen can put it further. Its conduction edge passes over up to as many empty levels that are spread over fewer than ten atoms.", "run_times": ["r²SCAN and HSE06 on the channel's crystal (8 atoms): 8 s on 16 vCPUs (Intel Xeon).", "melt, quench and vibrations of the glass with PET-MAD, 6 runs (104 atoms): 1,958 to 2,063 s each on 4 vCPUs (AMD EPYC).", "r²SCAN relaxation of the glass in the DFT code, 6 runs (104 atoms): 198 to 858 s each on 16 vCPUs (AMD EPYC, Intel Xeon).", "levels of the glass in the DFT code, once with HSE06 and twice with dielectric-dependent PBE0, 6 runs (104 atoms): 335 to 653 s each on 16 vCPUs (AMD EPYC, Intel Xeon).", "melt and quench of the insulator on the channel with PET-MAD, 10 runs (282 atoms): 725 to 1,823 s each on 16 vCPUs (AMD EPYC, Intel Xeon).", "r²SCAN relaxation of the stack in the DFT code, 10 runs (378 atoms): 339 to 571 s each on 16 vCPUs (AMD EPYC, Intel Xeon)."]}